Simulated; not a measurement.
{"formula": "BaAu2SiSe3S", "space_group": "P1", "property": "relaxed structure and formation energy", "method": {"name": "r²SCAN+rVV10", "program": "our DFT code", "known_error": "On compounds with a large volume per atom in our tests, it missed measured formation enthalpies by 0.06 eV per atom and volumes by 1.7% on average. Its competing phases and elements may have used one too. Put on one zero, their energies agreed within 0.13 meV per atom in nine of ten, but about one magnetic run in fifty ended in another state."}, "notes": ["A learned potential took the relaxation's first steps, and DFT finished it. No distortion of lower symmetry was looked for, except any that an order of spins or orbitals brings, so the crystal may be unstable against one.", "The values with spin–orbit coupling rest on a further run, with no atom moved. All the others leave it out. In our tests on six compounds, our DFT code and VASP differed by 0.01 eV per atom on average in the coupling's effect on the formation energy.", "The hull is built from a list of measured and predicted phases of these elements, in the same method. Most of those were relaxed by a learned potential and then loosely by DFT, which in a few left the potential's cell as it was.", "In our tests the cohesive energies of 22 transition metals missed by 0.4 eV per atom on average, and a compound carries its elements' errors in proportion.", "A label such as Au1 counts that element's sites, in the structure's order.", "Our list of phases has no other structure of this formula, so none was compared."], "caution": "Some of these results are doubtful; see the notes after them.", "values": {"formation_energy_eV_per_atom": -0.874, "energy_above_hull_meV_per_atom": 46, "cohesive_energy_eV_per_atom": 4.11, "band_gap_eV": 0.97, "gap_is_direct": false, "least_direct_gap_eV": 1.29, "density_g_per_cm3": 6.55, "volume_Å3_per_atom": 26.23, "magnetic_order": "none", "formation_energy_with_spin_orbit_eV_per_atom": -0.861, "band_gap_with_spin_orbit_eV": 0.93, "least_direct_gap_with_spin_orbit_eV": 1.25, "dimensions_of_bonding": 3, "is_polar": true, "nearest_neighbours_Å": {"Si–S": 2.14, "Si–Se": 2.3, "Au–S": 2.34, "Au–Se": 2.45, "Ba–S": 3.31}, "neighbours": {"Ba": "2 S at 3.31 and 3.55 Å and 6 Se at 3.33 to 3.53 Å", "Au1": "3 Se (2 at 2.45 and 1 at 3.21 Å, the nearest two 172° apart), 1 Au at 2.91 Å and 1 S at 3.18 Å [AuSe₃S, with angles of 82 to 172°; 1 more S at 3.67 Å]", "Au2": "1 S at 2.34 Å, 3 Se (1 at 2.46 and 2 at 3.14 Å) and 1 Au at 2.91 Å [AuSSe₃, with angles of 81 to 174°; 2 more Se at 3.65 to 3.69 Å]", "Si": "1 S at 2.14 Å and 3 Se at 2.30 Å [SiSSe₃ tetrahedron, angles 106 to 114°]", "Se1, Se2 and Se3": "1 Si at 2.30 Å, 2 Au (1 at 2.45 to 2.46 and 1 at 3.14 to 3.21 Å) and 2 Ba at 3.33 to 3.53 Å", "S": "1 Si at 2.14 Å, 2 Au at 2.34 and 3.18 Å and 2 Ba at 3.31 and 3.55 Å"}, "shortest_distances_of_other_pairs_Å": {"Au–Si": 3.46}, "lowest_mixture_of_other_formulas": [{"formula": "Ba2SiSe2S2", "space_group": "P2_1/m", "share_of_atoms": 0.438, "formation_energy_eV_per_atom": -1.835, "structure_is_from": "OQMD"}, {"formula": "AuSe", "space_group": "C2/m", "share_of_atoms": 0.25, "formation_energy_eV_per_atom": -0.088, "structure_is_from": "the Materials Project"}, {"formula": "SiSe2", "space_group": "P2_1/c", "share_of_atoms": 0.188, "formation_energy_eV_per_atom": -0.504, "structure_is_by_analogy": true}, {"formula": "Au", "share_of_atoms": 0.125}], "energy_above_that_mixture_meV_per_atom": 46}, "structure": {"cell": {"a": 6.518, "b": 6.527, "c": 6.517, "alpha": 74.21, "beta": 60.23, "gamma": 60.78}, "sites": [["Ba", "1a", 0, 0, 0], ["Au", "1a", 0.1731, 0.3166, 0.3244], ["Au", "1a", 0.8344, 0.6671, 0.6837], ["Si", "1a", 0.4877, 0.5002, 0.5113], ["Se", "1a", 0.4648, 0.5118, 0.1677], ["Se", "1a", 0.5375, 0.8301, 0.4942], ["Se", "1a", 0.8411, 0.1634, 0.5232], ["S", "1a", 0.1521, 0.4924, 0.8264]], "relaxed_in": "r²SCAN+rVV10", "before_relaxation": {"source": "a calculated one from the Open Quantum Materials Database", "space_group": "P1", "cell": {"a": 6.601, "b": 6.638, "c": 6.657, "alpha": 73.97, "beta": 60.31, "gamma": 60.9}, "sites": [["Ba", "1a", 0, 0, 0], ["Au", "1a", 0.173, 0.318, 0.3251], ["Au", "1a", 0.836, 0.6666, 0.6811], ["Si", "1a", 0.4878, 0.5009, 0.5103], ["Se", "1a", 0.4665, 0.5104, 0.1693], ["Se", "1a", 0.5355, 0.8301, 0.4976], ["Se", "1a", 0.8414, 0.1652, 0.5184], ["S", "1a", 0.1533, 0.4964, 0.8214]]}}, "notes_on_the_results": {"notes": ["Through its 6 Se and 2 S, Ba shares edges with 8 Au and 2 Si, and corners with 8 Ba and 4 Si. Through its 3 Se and 1 S, each Au shares edges with 4 Ba, and corners with 4 Au (Au–S/Se–Au 136 to 142°) and 4 Si. Through its 3 Se and 1 S, Si shares edges with 2 Ba, and corners with 4 Ba and 8 Au.", "The formation energy is relative to bcc Ba, fcc Au, diamond Si, trigonal Se and orthorhombic S₈.", "The SiSe₂ in the mixture lies 15 meV per atom below a measured form, which is in space group Ibam (COD 2107125).", "No moments survive from a start with parallel spins.", "The band gap is indirect, from the zone-boundary point k = (0, 0.5, 0.5) to Γ. The least direct gap lies at the zone-boundary point k = (0, 0.5, 0.5). Here k is in the reciprocal axes of the conventional cell.", "At its size, the gap in r²SCAN+rVV10 is typically 20 to 40% too narrow, by our tests, and can be under half the real one."]}, "run_times": {"relaxation_and_ground_state": ["The learned potential PET-MAD, first guess at the structure, which DFT may not use (8 atoms): 11 s on 4 vCPUs (Intel Xeon).", "Our DFT code, r²SCAN+rVV10 single point, 2 runs (8 atoms): 13 s (4×4×4 k-mesh, spin-polarised) and 20 s (6×6×6 k-mesh) on 16 vCPUs (AMD EPYC).", "Our DFT code, r²SCAN+rVV10 single point (8 atoms, 4×4×4 k-mesh): 19 s on 4 vCPUs (AMD EPYC).", "Our DFT code, r²SCAN+rVV10 relaxation, 2 runs (8 atoms): 14 s (4×4×4 k-mesh, 6 steps) and 16 s (120 k-points, 2 steps) on 16 vCPUs (AMD EPYC).", "Our DFT code, r²SCAN+rVV10 single point with band energies, 2 runs (8 atoms, 5×5×5 k-mesh): 13 s (bands at 14 k-points) and 19 s (bands at 260 k-points) on 16 vCPUs (AMD EPYC).", "Our DFT code, r²SCAN+rVV10+SOC single point with band energies (8 atoms, 4×4×4 k-mesh, bands at 13 k-points): 24 s on 16 vCPUs (AMD EPYC).", "Together these used 34 vCPU-minutes."]}}